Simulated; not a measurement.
{"formula": "Tl3Mn2Cl2F5", "space_group": "I4/mmm", "property": "refractive index and optical absorption", "method": {"name": "r²SCAN+U+rVV10 by independent particles, moved to HSE06's gap, without excitons, local fields, phonons or spin–orbit coupling", "program": "dft", "known_error": "We have no test on magnets, and in our tests on 54 other crystals with direct gaps over 1.2 eV, it missed the refractive index measured below the gap by 3% on average."}, "notes": ["In a magnet one shift for all transitions is crude, and those within an ion's own shell, which colour many such crystals, are missing. If p, d or f levels of Tl form a band edge, spin–orbit coupling mixes them, which can shrink the spread between polarisations.", "Spin–orbit coupling, which is left out, narrows the band gap by an estimated 0.19 eV, and may move the onsets by as much.", "The onsets share the error of HSE06's gap. In our tests on 44 magnetic insulators of 3d metals, HSE06 missed the measured gap, mostly an edge of absorption, by 0.7 eV on average, and was usually too wide.", "The remaining notes are on the crystal's structure and ground state.", "In our tests on five chlorides and bromides, the gap in r²SCAN with a U was up to 1.5 eV too narrow. We have tested no fluoride, whose gap may be several eV too narrow.", "With spin–orbit coupling a gap in r²SCAN+U+rVV10 is usually too narrow, so it needn't be nearer the real one than the gap without.", "r²SCAN+U+rVV10 can choose the wrong magnetic order, or give one to a crystal that really has none."], "caution": "Some of these results are doubtful; see the notes after them.", "structure": {"cell": {"a": 4.31, "c": 23.944}, "sites": [["Tl", "2a", 0, 0, 0], ["Tl", "4e", 0, 0, 0.1712], ["Mn", "4e", 0, 0, 0.4133], ["Cl", "4e", 0, 0, 0.3062], ["F", "2b", 0, 0, 0.5], ["F", "8g", 0, 0.5, 0.0846]], "relaxed_in": "r²SCAN+U+rVV10 (U = 1.7 eV on Mn)", "starting_structure": "a calculated one from the Alexandria database"}, "values": {"refractive_index_at_long_wavelengths": 1.95, "electronic_permittivity": 3.8, "refractive_index_at_589_nm": 2.0, "refractive_index_at_589_nm_by_polarisation": {"across c": 2.02, "along c": 1.97}, "birefringence_at_long_wavelengths": 0.04, "birefringence_at_589_nm": 0.049, "abbe_number": 24, "onset_of_direct_absorption_at_1_per_μm_eV": 4.09, "onset_above_band_gap_eV": 0.1, "onset_of_direct_absorption_at_10_per_μm_eV": 4.86, "direct_absorption_at_589_nm_per_μm": 0, "efficiency_of_an_ideal_solar_cell_0.5_μm_thick_by_direct_absorption_percent": 0.0}, "ground_state": {"method": "r²SCAN+U+rVV10", "program": "dft", "energy_above_hull_meV_per_atom": 17, "magnetic_order": "antiferromagnetic"}, "notes_on_the_results": {"notes": ["Every transition is moved up by 0.56 eV, which makes the least direct gap 4.09 eV, as in HSE06. The band gap in HSE06 is 3.99 eV, and without phonons nothing is absorbed between the two.", "The transition across r²SCAN+U+rVV10's least direct gap is allowed: its Kane energy 2|p|²/m is 1.51 eV, as a mean over polarisations (2.2 across c and 0.02 along c). Several states lie at each end, and the Kane energy is summed over those at one end.", "Some polarisation reaches 1 per μm at 4.09 eV, and at 4.46 eV all of them do, a spread of 0.37 eV. By axis, it is first reached at 4.09 eV across c and 4.46 eV along c.", "Up to 11 eV, the mean ε₂, smoothed by 0.1 eV, has a peak of 5.5 at 7.5 eV.", "The order of its spins splits polarisations that the given structure makes alike, so the spread of the onsets is unsure, and the birefringence may owe something to that order."]}, "run_times": {"this_property": ["HSE06 single point with band energies (24 atoms, 15 k-points, bands at 6 k-points, spin-polarised): 79 s on 16 vCPUs (AMD EPYC).", "r²SCAN+U+rVV10 single point with independent-particle optics (24 atoms, 100 k-points, 226 bands, k·p interpolation between the k-points, spin-polarised): 94 s on 16 vCPUs (AMD EPYC).", "r²SCAN+U+rVV10 single point with independent-particle optics (24 atoms, 100 k-points, 1 k-point for the optics, 67 empty bands, spin-polarised): 50 s on 16 vCPUs (Intel Xeon).", "Together these used 59 vCPU-minutes."]}}